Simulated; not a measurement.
{"formula": "Ba3Pt2", "space_group": "R-3m", "property": "electric field gradients and quadrupole couplings", "method": {"name": "r²SCAN+rVV10", "program": "dft", "known_error": "These runs use's own PAW data, which differ from the ground state's."}, "notes": ["The gradients are for atoms at rest. Vzz is the tensor's principal value of largest size. A coupling is the size of eQVzz/h, for the isotope's tabulated quadrupole moment Q (Stone, IAEA, INDC(NDS)-0833, 2021). A site's number counts its element's sites in the structure's order.", "Spin–orbit coupling is left out, which can move the gradients at and beside Pt. In our tests it moved some heavy elements' by next to nothing, and Bi's in Bi₂Se₃ by over half.", "We haven't compared a gradient at Pt with measurement, so the known error doesn't cover it."], "caution": "Some of these results are doubtful; see the notes after them.", "values": {"sites": {"Ba1": {"Vzz_1e21_V_per_m2": 0.93, "asymmetry": 0.0, "isotope": "137Ba", "quadrupole_coupling_size_MHz": 5.29, "highest_NQR_line_MHz": 2.64}, "Ba2": {"Vzz_1e21_V_per_m2": -0.92, "asymmetry": 0.0, "isotope": "137Ba", "quadrupole_coupling_size_MHz": 5.25, "highest_NQR_line_MHz": 2.63}, "Pt": {"Vzz_1e21_V_per_m2": -1.79, "asymmetry": 0.0, "Vzz_axis": "along c"}}}, "structure": {"cell": {"a": 4.519, "c": 33.734}, "sites": [["Ba", "3a", 0, 0, 0], ["Ba", "6c", 0, 0, 0.2301], ["Pt", "6c", 0, 0, 0.3892]], "relaxed_in": "r²SCAN+rVV10", "starting_structure": "a calculated one from the Alexandria database"}, "ground_state": {"method": "r²SCAN+rVV10", "program": "dft", "energy_above_hull_meV_per_atom": 47, "magnetic_order": "none"}, "notes_on_the_results": {"notes": ["By Löwdin's projections in the DFT code, Pt's d orbitals hold 9.23 electrons, and dxy + dx²−y² − (dxz + dyz)/2 − dz² is −0.01, with z along the axis of Vzz. These counts move charge from anions to cations, so they compare only between sites with like neighbours, and to about 0.03 electron. A positive imbalance makes Vzz more positive, but uneven p orbitals, which aren't counted, often outweigh it.", "The gradient at Pt is what is left of large parts that cancel.", "At Ba1 and Ba2, a coarser mesh of k-points may change the gradient by up to a quarter, or by 0.04 × 10²¹ V/m² where it is small.", "The remaining notes are on the crystal's structure and ground state.", "The crystal lies 47 meV per atom above another structure of this formula, one built by analogy with a form of Sr₃Pt₂, in space group R-3."]}, "run_times": {"this_property": ["r²SCAN+rVV10 single point with electric field gradients (5 atoms, 2,700 k-points): 62 s on 4 vCPUs (Intel Xeon).", "r²SCAN+rVV10 single point with electric field gradients on a coarser k-mesh as a check (5 atoms, 1,058 k-points): 45 s on 4 vCPUs (Intel Xeon).", "r²SCAN+rVV10 single point (5 atoms, 578 k-points): 39 s on 4 vCPUs (Intel Xeon).", "Together these used 9.7 vCPU-minutes."]}}